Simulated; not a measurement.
{"formula": "BiSn5Te4", "space_group": "I4/mmm", "property": "Bader charges", "method": {"name": "r²SCAN+rVV10, with Bader's analysis of the density", "program": "our DFT code", "known_error": "In our tests on over 100 crystals, our DFT code's and VASP's mean charges of an element differed by 0.01 e in the median, and by about 0.3 e at most, in perchlorates, where our DFT code's match a calculation with all the electrons."}, "notes": ["Sites are numbered by element in the order of the structure's list, and are given only where an element's atoms differ by 0.05 e or more.", "A Bader charge is not an oxidation state: in a salt it's usually smaller, and in an alloy it also counts how the atoms share the space.", "Our own script averages the atoms' charges, and gives any maximum of the density on a bond between two like atoms of a non-metal or metalloid to those atoms.", "Electrons between the atoms, as in an electride, count as an atom's unless the density has a maximum there.", "The values leave out spin–orbit coupling."], "values": {"mean_charges_e": {"Bi": -0.26, "Sn": 0.59, "Te": -0.67}, "charges_of_unlike_sites_e": {"Sn1": 0.35, "Sn2": 0.61, "Sn3": 0.68}, "mean_basin_volumes_Å3": {"Bi": 34.9, "Sn": 26.2, "Te": 37.0}}, "structure": {"cell": {"a": 4.445, "c": 31.797}, "sites": [["Bi", "2a", 0, 0, 0], ["Sn", "2b", 0, 0, 0.5], ["Sn", "4e", 0, 0, 0.0999], ["Sn", "4e", 0, 0, 0.2995], ["Te", "4e", 0, 0, 0.2003], ["Te", "4e", 0, 0, 0.4002]], "relaxed_in": "r²SCAN+rVV10", "starting_structure": "a calculated one from the Alexandria database"}, "ground_state": {"method": "r²SCAN+rVV10", "program": "our DFT code", "energy_above_hull_meV_per_atom": 28, "magnetic_order": "none"}, "run_times": {"this_property": ["Our DFT code, r²SCAN+rVV10 single point with Bader charges (10 atoms, 288 k-points): 50 s on 4 vCPUs (Intel Xeon)."]}}